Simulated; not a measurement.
{"fragment": "CHC", "formula": "C2H", "face": "IrSi(011)", "about": "Part of a network of reactions for the thermal atomic layer deposition of IrSi on itself. The slab was cut from the crystal at rev-vdW-DF2's lattice (a = 5.556, b = 3.295, c = 6.265 Å), and is 7.4 Å thick, with its lowest 50% of atoms held and Si outermost. In rev-vdW-DF2 it had the lowest surface energy, by only 1 to 3%, of 38 endings of 9 low-index faces that aren't polar, each in its smallest cell, at chemical potentials midway between those of the film's equilibria with its two neighbouring solids. In rev-vdW-DF2's tests of this slab with Cl, CO and an adatom, a finer k-mesh than the energies' moved an energy of adsorption by up to 0.03 eV (1.6%), and more held layers by 0.07 eV (4.1%), where the percentages are of those energies' mean size.", "method": "Plane-wave PAW DFT. rev-vdW-DF2 made the structures and vibrations, from starts that learned potentials proposed, and r²SCAN+rVV10, optB88-vdW and RPBE are single points on those structures. optB88-vdW is close kin to rev-vdW-DF2, so their agreement shows little, and RPBE has no dispersion, so it binds large fragments too weakly. A star marks what is adsorbed. Each fragment is alone in its cell on a clean face, where a film that grows is crowded and rough. Energies are electronic, with no zero-point energy unless they say so. The slab is Ir48Si48, with its lowest 48 atoms held, in a cell of 1.57 nm² by 22.5 Å, with a dipole correction. Its k-mesh is 2×2 shifted for structures and 2×2 shifted for energies, which are extrapolated from a Gaussian smearing of 0.2 eV. Each energy had a search for lower electronic states. rev-vdW-DF2's also tested for a magnet, and the other methods have spin only where it found one. Free molecules and solids were relaxed in rev-vdW-DF2 too, in cells and meshes of their own, and each method has one cutoff for them and the slab. Atoms count as bonded within 1.22 times the sum of their covalent radii plus 0.1 Å, and hollows of different stacking aren't told apart. Wavenumbers are with the slab held still, so by the reduced mass the stretch of a bond to one of its atoms is too low, by up to about half where that atom is much the lighter.", "search": "The learned potential PET-MAD relaxed 40 starts, which were made by docking it at random sites. It then tried 16 changes to the lowest. Another learned potential relaxed 96 more starts. DFT relaxed 5 of the proposed structures.", "known_errors": ["Against 9 binding energies of H, O and small molecules on Ru, Rh and Ir, derived from measurements, the mean absolute error was 0.33 eV (29% of the mean size) in rev-vdW-DF2, 0.49 (43%) in r²SCAN+rVV10, 0.33 (29%) in optB88-vdW and 0.29 (25%) in RPBE. In rev-vdW-DF2, all of them were too strong. RPBE's error is mostly that of NH₃ and two alkanes, which it binds too weakly or not at all. In rev-vdW-DF2, 7 differences between them of over 0.2 eV (0.61 on average) were 25% off, and 100% had the right sign. So rev-vdW-DF2 missed our pass mark (0.2 eV and 25%, with differences under 50% off and 85% right in sign). Trends between faces are barely tested. No measured case had a halogen, a precursor or a large ligand, or was on Mo or a compound.", "A random 75 early fragments were searched again, about three times as hard and from another seed. In rev-vdW-DF2 that found a state over 0.1 eV lower (3% of a mean formation energy) in 6 of them, by at most 0.8 eV. The larger ones among them had had about 50 to 65 starts on PET-MAD, where later ones have 112."], "formation_energy_eV": {"reaction": "2 CH4(g) → CHC* + 3.5 H2(g)", "rev-vdW-DF2": 3.19, "r²SCAN+rVV10": 3.27, "optB88-vdW": 3.31, "RPBE": 3.82, "range": "0.63 eV, 19% of their mean size (0.12 eV without RPBE)", "signs": "agree"}, "in_rev-vdW-DF2": {"bonded": "C to 2 Ir and 1 Si; C to 1 Ir and 1 Si", "bonds_to_the_slab_Å": {"C1–Si(s)": [1.8], "C1–Ir(s)": [2.08, 2.23], "C2–Si(s)": [1.85], "C2–Ir(s)": [2.3]}, "own_bonds_Å": {"C1–C2": 1.42, "C2–H3": 1.09}, "bader_charge_e": -1.63, "bader_charges_e": {"C1": -0.98, "C2": -0.73, "H3": 0.08}, "work_function_eV": {"clean": 4.95, "with_it": 4.8}, "d_band_centre_of_the_bonded_atoms_when_clean_eV": -2.11, "largest_move_of_a_slab_atom_Å": 0.32, "wavenumbers_cm-1": "258 357 500 582 659 785 1076 1255 3067", "poses_and_their_eV_above_it_on_the_structures_mesh": [["C to 2 Ir and 1 Si; C to 1 Ir and 1 Si", 0.0], ["C to 2 Ir and 1 Si; C to 1 Ir and 1 Si", 0.02], ["C to 2 Ir and 1 Si; C to 1 Si", 0.16], ["C to 1 Ir and 1 Si; C to 1 Si", 0.52]], "structure_Å": "C1 0.00 0.00 0.86; C2 -1.31 -0.25 1.34; H3 -1.77 0.24 2.20; Ir(s) -1.39 0.79 -0.70; Ir(s) 0.56 -1.22 -0.74; Si(s) 0.96 1.38 0.23; Si(s) -1.78 -1.60 0.16"}, "run_times": ["a search for a fragment's poses with the learned potential PET-MAD (99 atoms): 151 s on 16 vCPUs (AMD EPYC).", "relaxations with a learned potential, and not DFT (99 atoms): 11 s on one shared H100.", "rev-vdW-DF2 relaxation of a slab, 6 runs (96 to 99 atoms): 55 to 332 s each on 16 vCPUs (AMD EPYC, Intel Xeon).", "rev-vdW-DF2 single point on a slab, with a search for lower electronic states, 3 runs (96 to 99 atoms): 24 to 314 s each on 16 vCPUs (AMD EPYC).", "r²SCAN+rVV10 single point on a slab, with a search for lower electronic states, 2 runs (96 to 99 atoms): 126 to 259 s each on 16 vCPUs (AMD EPYC, Intel Xeon).", "optB88-vdW single point on a slab, with a search for lower electronic states, 2 runs (96 to 99 atoms): 24 to 35 s each on 16 vCPUs (AMD EPYC).", "RPBE single point on a slab, with a search for lower electronic states, 2 runs (96 to 99 atoms): 22 to 85 s each on 16 vCPUs (AMD EPYC, Intel Xeon).", "rev-vdW-DF2 force constants of an adsorbate by finite differences in the DFT code (99 atoms): 607 s on 16 vCPUs (Intel Xeon)."]}